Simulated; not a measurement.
{"formula": "La5Fe2Cu", "space_group": "I4/mcm", "property": "Bader charges", "method": {"name": "r²SCAN, with Bader's analysis of the density", "program": "our DFT code", "known_error": "In our tests on over 100 crystals, our DFT code's and VASP's mean charges of an element differed by 0.01 e in the median, and by about 0.3 e at most, in perchlorates, where our DFT code's match a calculation with all the electrons."}, "notes": ["Sites are numbered by element in the order of the structure's list, and are given only where an element's atoms differ by 0.05 e or more.", "A Bader charge is not an oxidation state: in a salt it's usually smaller, and in an alloy it also counts how the atoms share the space.", "Our own script averages the atoms' charges, and gives any maximum of the density on a bond between two like atoms of a non-metal or metalloid to those atoms.", "Electrons between the atoms, as in an electride, count as an atom's unless the density has a maximum there.", "The remaining notes are on the crystal's structure and ground state.", "r²SCAN puts the magnetic metals Cr, Fe and Co too low in energy beside many of their compounds, so one that has been made can seem unstable, most of all where that element is among its competing phases.", "r²SCAN can give a metal moments that are too large, or that the real one lacks, and can choose the wrong order."], "values": {"mean_charges_e": {"La": 0.8, "Fe": -1.19, "Cu": -1.6}, "charges_of_unlike_sites_e": {"La1": 0.63, "La2": 0.84}, "mean_basin_volumes_Å3": {"La": 28.4, "Fe": 23.9, "Cu": 30.2}}, "structure": {"cell": {"a": 7.485, "c": 15.689}, "sites": [["La", "4c", 0, 0, 0], ["La", "16l", 0.1769, 0.6769, 0.1446], ["Fe", "8h", 0.3924, 0.8924, 0], ["Cu", "4a", 0, 0, 0.25]], "relaxed_in": "r²SCAN", "starting_structure": "a guess, made by putting other elements into a known structure and scaling its cell"}, "ground_state": {"method": "r²SCAN", "program": "our DFT code", "energy_above_hull_meV_per_atom": 142, "magnetic_order": "antiferromagnetic"}, "run_times": {"this_property": ["Our DFT code, r²SCAN single point with Bader charges (16 atoms, 200 k-points, spin-polarised): 60 s on 16 vCPUs (AMD EPYC)."]}}